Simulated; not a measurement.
{"material": "amorphous SiO₂/largely crystalline HfO₂ with an oxide layer of Cs, at 3.6×10¹⁴ cations/cm²", "family": "thinner and thicker dipole layers between amorphous silica and largely crystalline hafnia", "design": {"dopant": "Cs", "codopant": null, "share": 50, "cations": 4}, "added_cations_1e14_per_cm2": {"Cs": 3.63}, "method": "Learned potentials made this structure. NEP89 quenched the two films, and PET-MAD relaxed them, and then, with every mass set to 25 u, melted the middle of the stack at 5000 K, held it at 3200 K for 4.5 ps, cooled it to 1400 K in 9 ps and then to 100 K, and relaxed it. r²SCAN at 500 eV (PAW, Γ point, dipole correction) then relaxed it for up to 12 steps, towards 0.12 eV/Å. Atoms tagged 0 stayed where the potentials put them, and those tagged 2 moved as one body. The undoped stacks' and crystalline oxides' values were calculated beforehand in the DFT code, with the same PAW files. A threshold shift is the vacuum step of a blank, which is the same stack with a layer of HfO₂, less this stack's. The blank's layer has as many cations as this one. What HSE06 adds to the blank is taken from a blank with eight. No cell was tested for whether bonds still join the silica to the hafnia.", "check_against_measurements": "At this dose the method failed its check. With La, Al and Y, mean shifts from the blank were 0.165 V off, where predicting no shift gives 0.166, though the three came out in the measured order. From the stack with no layer, which wasn't the check's zero, they were 0.05 V off. The measured values were interpolated or scaled from other doses, and the other elements and quantities are unchecked at this one. No measured shift was compared for Cs.", "limits": "There is no silicon channel, gate metal or fixed charge, and the layer was put at the interface by hand. The potentials have no explicit long-range electrostatics. PET-MAD's energies favour large dipoles more than r²SCAN's do, so it probably exaggerates differences between layers. The slab's free faces can set its gap. The melt's height is fixed by an assumed volume for each oxide, which the added thickness mostly repeats.", "note": "This is one small glass. Its step scatters from glass to glass by 0.6 to 1.2 V, depending on the layer, so only the mean of many is a prediction. A state's shares are as the DFT code divides it among the atoms, and another division would give other shares.", "zero_of_the_shifts": "The blank only adds HfO₂ to HfO₂, which should shift nothing, yet its vacuum step lies 0.21 ± 0.05 V from that of the stack with no layer, for an unknown cause. So the zero of these shifts is unsure by about that much, and those from the blank were mostly more negative than the measured ones.", "threshold_shift_of_all_cells_V": {"mean": -1.535, "standard_error": 0.116, "cells": 126, "mean_from_the_stack_with_no_layer": -1.317}, "r2SCAN": {"vacuum_step_hafnia_less_silica_eV": -0.092, "slab_gap_eV": 4.066, "highest_filled_state_shares": {"O": 0.95, "Si": 0.0, "Hf": 0.05, "Cs": 0.0}, "lowest_empty_state_shares": {"O": 0.66, "Si": 0.17, "Hf": 0.1, "Cs": 0.07}, "threshold_shift_V": -1.137, "largest_force_left_eV_per_angstrom": 0.067, "dopants": {"Cs": {"effective_coordination_number": 6.08, "oxygen_bond_angstrom": 3.023, "share_of_its_oxygens_on_Si": 0.53, "share_of_its_oxygens_on_Hf": 0.58}}, "Si_O_Si_bridges": 46, "oxygens_on_one_Si": 4, "O_O_bonds": 0}, "structure_from_the_learned_potentials": {"cell_angstrom": [10.5, 10.5, 28.0], "elements": "O Si Si O O O Si O O O O Si O Si Si O Si Si O O O Si Si O O O O O O O O O Si O O O Si Si O O O Si O O O O Si O Si O Si O O O O Si O O Si Si O O Si Si O O Si O Si O O O Hf O O Hf O O Hf O O O Hf Hf Hf O O Hf O O Hf O O Hf O O O Hf O O O O O O Hf Hf O O O O O O O O O O O Hf Hf O O O O O O Hf Hf O O Hf O O Hf Hf Hf O O O O Hf O Hf Hf Hf Cs Cs O O Cs Cs", "tags": "110111100111101011111011101101111001010000000011000001100111110010010000122122112221122122111222111111122111211212221221112122122211222221111221111111", "positions_angstrom": [[1.401, 2.437, 9.382], [1.592, 7.854, 9.048], [0.545, 3.571, 8.614], [0.264, 2.722, 11.729], [10.467, 4.571, 9.8], [8.012, 2.78, 11.673], [4.211, 2.585, 12.54], [4.433, 6.752, 5.028], [5.133, 9.379, 5.524], [9.466, 9.044, 10.487], [4.858, 5.495, 9.25], [9.94, 6.063, 10.131], [9.342, 1.096, 13.114], [8.955, 9.348, 6.664], [4.843, 9.954, 12.039], [5.259, 4.156, 5.083], [9.734, 8.301, 11.914], [7.292, 8.943, 13.979], [0.695, 8.87, 12.458], [2.962, 2.84, 11.483], [5.497, 3.35, 11.854], [8.358, 6.497, 7.918], [1.933, 9.525, 11.61], [6.172, 1.672, 9.908], [3.831, 3.081, 13.973], [4.256, 7.725, 7.465], [8.484, 6.349, 9.533], [9.985, 6.671, 11.649], [6.817, 6.023, 7.841], [4.654, 0.984, 12.515], [8.54, 8.473, 12.977], [5.97, 9.19, 12.951], [5.944, 0.198, 9.27], [9.848, 2.943, 7.64], [9.446, 10.3, 7.878], [3.369, 9.244, 12.345], [4.066, 5.213, 5.462], [1.603, 2.166, 10.98], [5.896, 3.523, 7.494], [5.955, 1.586, 5.568], [10.474, 4.151, 5.351], [6.244, 3.152, 5.948], [1.408, 8.662, 7.701], [2.59, 8.597, 5.46], [10.284, 9.016, 5.739], [8.441, 7.936, 7.238], [6.653, 2.937, 10.803], [9.331, 1.064, 10.29], [6.064, 0.06, 6.182], [7.864, 3.404, 5.761], [1.165, 8.214, 6.168], [2.559, 4.74, 5.014], [1.379, 4.453, 7.517], [7.369, 9.95, 9.316], [1.698, 0.603, 11.417], [1.242, 4.994, 5.965], [0.971, 6.608, 5.997], [2.616, 6.628, 9.164], [9.355, 1.872, 11.727], [8.952, 10.219, 9.465], [5.039, 9.908, 10.403], [6.982, 4.117, 9.77], [9.262, 3.897, 6.426], [3.867, 6.323, 8.254], [1.993, 8.906, 10.156], [5.434, 0.229, 7.682], [4.122, 8.143, 5.867], [0.219, 7.092, 9.191], [6.134, 4.733, 8.555], [9.126, 5.378, 7.068], [7.634, 10.082, 6.025], [3.843, 5.244, 7.06], [3.787, 2.434, 17.853], [5.526, 7.695, 21.169], [5.525, 10.418, 20.976], [0.516, 2.243, 17.524], [9.026, 7.694, 21.168], [7.278, 5.209, 22.931], [8.861, 1.322, 15.086], [0.232, 9.004, 19.255], [9.028, 10.418, 20.976], [0.275, 2.768, 22.981], [9.026, 3.916, 22.558], [8.999, 5.109, 18.916], [7.024, 2.269, 17.538], [3.775, 5.209, 22.931], [9.024, 2.444, 21.168], [0.284, 7.654, 17.716], [3.775, 8.017, 22.983], [7.275, 2.767, 22.986], [9.022, 10.202, 18.779], [8.944, 1.159, 17.277], [5.393, 1.008, 17.359], [9.027, 9.165, 22.559], [0.276, 8.017, 22.982], [0.277, 10.46, 22.933], [7.017, 7.83, 15.135], [2.075, 5.095, 18.751], [7.013, 9.052, 18.454], [5.847, 6.33, 17.195], [7.305, 6.371, 19.318], [3.828, 9.11, 18.666], [7.588, 2.66, 15.622], [0.275, 5.21, 22.931], [2.026, 3.915, 22.557], [7.451, 7.522, 17.187], [3.774, 6.273, 19.265], [3.793, 1.1, 19.405], [7.276, 10.458, 22.933], [2.165, 3.559, 17.267], [9.07, 6.266, 17.235], [9.028, 5.169, 20.973], [3.774, 3.832, 19.225], [2.027, 10.418, 20.976], [5.526, 5.169, 20.975], [5.526, 2.444, 21.17], [7.286, 1.03, 19.295], [5.526, 3.916, 22.558], [7.275, 6.58, 21.457], [1.681, 6.252, 17.184], [0.129, 2.166, 15.565], [0.289, 6.321, 19.361], [2.026, 2.443, 21.168], [2.19, 1.076, 17.434], [3.776, 2.768, 22.984], [3.776, 1.329, 21.459], [5.474, 5.158, 18.784], [7.276, 8.017, 22.985], [2.025, 5.169, 20.974], [2.026, 9.165, 22.558], [0.046, 3.851, 18.615], [7.485, 3.823, 18.701], [0.275, 6.579, 21.457], [5.527, 9.165, 22.559], [0.274, 1.329, 21.458], [2.026, 7.695, 21.166], [3.776, 10.459, 22.934], [0.221, 1.031, 19.206], [5.401, 3.588, 17.309], [2.041, 10.045, 18.787], [1.568, 9.027, 17.089], [7.275, 1.329, 21.459], [3.775, 6.58, 21.457], [5.417, 10.198, 18.925], [6.179, 4.858, 14.499], [2.317, 0.491, 14.68], [7.653, 10.275, 14.777], [9.163, 8.844, 17.21], [1.332, 4.65, 14.43], [3.802, 7.77, 15.932]]}, "structure_after_r2SCAN": {"cell_angstrom": [10.5, 10.5, 28.0], "elements": "O Si Si O O O Si O O O O Si O Si Si O Si Si O O O Si Si O O O O O O O O O Si O O O Si Si O O O Si O O O O Si O Si O Si O O O O Si O O Si Si O O Si Si O O Si O Si O O O Hf O O Hf O O Hf O O O Hf Hf Hf O O Hf O O Hf O O Hf O O O Hf O O O O O O Hf Hf O O O O O O O O O O O Hf Hf O O O O O O Hf Hf O O Hf O O Hf Hf Hf O O O O Hf O Hf Hf Hf Cs Cs O O Cs Cs", "tags": "110111100111101011111011101101111001010000000011000001100111110010010000122122112221122122111222111111122111211212221221112122122211222221111221111111", "positions_angstrom": [[1.433, 2.43, 9.311], [1.54, 7.781, 9.006], [0.545, 3.571, 8.614], [0.298, 2.679, 11.662], [10.456, 4.551, 9.806], [8.048, 2.771, 11.657], [4.202, 2.571, 12.504], [4.433, 6.752, 5.028], [5.133, 9.379, 5.524], [9.495, 9.045, 10.425], [4.86, 5.502, 9.25], [9.923, 6.051, 10.098], [9.387, 0.958, 12.954], [8.955, 9.348, 6.664], [4.761, 9.972, 11.931], [5.259, 4.156, 5.083], [9.717, 8.328, 11.872], [7.18, 9.015, 13.768], [0.649, 8.909, 12.466], [2.991, 2.787, 11.391], [5.502, 3.322, 11.824], [8.358, 6.497, 7.918], [1.881, 9.495, 11.568], [6.221, 1.664, 9.891], [3.752, 3.108, 13.898], [4.256, 7.725, 7.465], [8.454, 6.341, 9.539], [10.032, 6.707, 11.586], [6.817, 6.023, 7.841], [4.622, 0.974, 12.485], [8.492, 8.471, 12.886], [5.939, 9.15, 12.66], [5.934, 0.204, 9.256], [9.848, 2.943, 7.64], [9.446, 10.3, 7.878], [3.314, 9.252, 12.299], [4.066, 5.213, 5.462], [1.628, 2.129, 10.897], [5.896, 3.523, 7.494], [5.955, 1.586, 5.568], [10.474, 4.151, 5.351], [6.244, 3.152, 5.948], [1.408, 8.662, 7.701], [2.59, 8.597, 5.46], [10.284, 9.016, 5.739], [8.441, 7.936, 7.238], [6.679, 2.926, 10.797], [9.317, 1.092, 10.185], [6.064, 0.06, 6.182], [7.864, 3.404, 5.761], [1.165, 8.214, 6.168], [2.559, 4.74, 5.014], [1.379, 4.453, 7.517], [7.343, 9.92, 9.325], [1.684, 0.547, 11.224], [1.242, 4.994, 5.965], [0.971, 6.608, 5.997], [2.577, 6.566, 9.115], [9.383, 1.836, 11.643], [8.929, 10.216, 9.44], [4.906, 9.97, 10.292], [6.986, 4.117, 9.765], [9.262, 3.897, 6.426], [3.867, 6.323, 8.254], [1.912, 8.741, 10.188], [5.434, 0.229, 7.682], [4.122, 8.143, 5.867], [0.164, 7.007, 9.043], [6.134, 4.733, 8.555], [9.126, 5.378, 7.068], [7.634, 10.082, 6.025], [3.843, 5.244, 7.06], [3.467, 2.69, 17.433], [5.196, 7.951, 20.771], [5.195, 10.674, 20.578], [0.205, 2.519, 17.162], [8.696, 7.95, 20.77], [6.948, 5.464, 22.532], [8.584, 1.505, 14.806], [-0.081, 9.256, 18.873], [8.698, 10.674, 20.578], [-0.055, 3.024, 22.582], [8.696, 4.171, 22.159], [8.71, 5.331, 18.532], [6.686, 2.506, 17.127], [3.445, 5.465, 22.533], [8.694, 2.7, 20.77], [-0.042, 7.91, 17.326], [3.445, 8.273, 22.585], [6.945, 3.023, 22.588], [8.69, 10.436, 18.42], [8.642, 1.369, 16.889], [5.061, 1.245, 16.942], [8.697, 9.42, 22.161], [-0.054, 8.273, 22.584], [-0.053, 10.715, 22.535], [6.814, 7.952, 14.91], [1.749, 5.356, 18.356], [6.697, 9.311, 18.158], [5.473, 6.581, 16.842], [6.996, 6.615, 18.911], [3.497, 9.382, 18.238], [7.238, 2.817, 15.192], [-0.055, 5.465, 22.533], [1.696, 4.17, 22.159], [7.129, 7.717, 16.962], [3.442, 6.531, 18.87], [3.47, 1.367, 18.999], [6.946, 10.713, 22.535], [1.845, 3.821, 16.868], [8.767, 6.488, 16.872], [8.698, 5.424, 20.575], [3.442, 4.084, 18.811], [1.697, 10.673, 20.578], [5.196, 5.425, 20.576], [5.196, 2.7, 20.772], [6.952, 1.304, 18.886], [5.196, 4.171, 22.16], [6.945, 6.836, 21.059], [1.35, 6.504, 16.778], [-0.213, 2.52, 15.214], [-0.025, 6.585, 18.966], [1.696, 2.699, 20.77], [1.855, 1.34, 17.043], [3.446, 3.024, 22.585], [3.446, 1.584, 21.061], [5.122, 5.4, 18.402], [6.946, 8.272, 22.586], [1.695, 5.424, 20.576], [1.696, 9.42, 22.16], [-0.225, 4.106, 18.281], [7.227, 4.056, 18.248], [-0.055, 6.835, 21.058], [5.197, 9.421, 22.161], [-0.056, 1.585, 21.06], [1.696, 7.951, 20.768], [3.446, 10.714, 22.536], [-0.108, 1.287, 18.82], [5.1, 3.836, 16.94], [1.711, 10.305, 18.395], [1.216, 9.304, 16.684], [6.945, 1.585, 21.061], [3.445, 6.836, 21.058], [5.081, 10.465, 18.532], [5.952, 5.167, 14.216], [1.878, 0.678, 14.386], [7.421, 10.427, 14.45], [8.811, 9.073, 16.87], [1.248, 4.858, 14.125], [3.483, 8.039, 15.55]]}, "run_times": ["melt and quench of 2 cells with the learned potential PET-MAD, 64 runs (150 atoms): 2,106 to 4,467 s each on 4 vCPUs (AMD EPYC, Intel Xeon).", "r²SCAN relaxation, 127 runs (150 atoms): 109 to 1,030 s each on 16 vCPUs (AMD EPYC, Intel Xeon).", "HSE06 single point, 4 runs (150 atoms): 405 to 669 s each on 16 vCPUs (AMD EPYC, Intel Xeon)."]}